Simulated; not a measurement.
{"formula": "Tl2CO3", "space_group": "C2/m", "property": "electric field gradients and quadrupole couplings", "method": {"name": "r²SCAN+rVV10", "program": "dft", "known_error": "In our tests on 74 crystals, 83 quadrupole couplings of various elements lay typically 10% from the measured ones, and within 25% four times in five, though small ones can be far off."}, "notes": ["The gradients are for atoms at rest. Vzz is the tensor's principal value of largest size. A coupling is the size of eQVzz/h, for the isotope's tabulated quadrupole moment Q (Stone, IAEA, INDC(NDS)-0833, 2021). A site's number counts its element's sites in the structure's order.", "Spin–orbit coupling is left out, which can move the gradients at and beside Tl. In our tests it moved some heavy elements' by next to nothing, and Bi's in Bi₂Se₃ by over half.", "We haven't compared a gradient at Tl1 and Tl2 with measurement, so the known error doesn't cover it.", "The remaining notes are on the crystal's structure and ground state.", "The gap in r²SCAN+rVV10 is typically 20 to 30% too narrow, by our tests.", "With spin–orbit coupling a gap in r²SCAN+rVV10 is usually too narrow, so it needn't be nearer the real one than the gap without."], "caution": "Some of these results are doubtful; see the notes after them.", "values": {"sites": {"Tl1": {"Vzz_1e21_V_per_m2": 10.5, "asymmetry": 0.45}, "Tl2": {"Vzz_1e21_V_per_m2": -7.86, "asymmetry": 0.44}, "C": {"Vzz_1e21_V_per_m2": 2.86, "asymmetry": 0.12}, "O1": {"Vzz_1e21_V_per_m2": -12.1, "asymmetry": 0.82, "Vzz_axis": "along b", "isotope": "17O", "quadrupole_coupling_size_MHz": 7.46, "highest_NQR_line_MHz": 2.03}, "O2": {"Vzz_1e21_V_per_m2": 11.0, "asymmetry": 0.82, "Vzz_axis": "towards a neighbouring C", "isotope": "17O", "quadrupole_coupling_size_MHz": 6.79, "highest_NQR_line_MHz": 1.85}}}, "structure": {"cell": {"a": 12.233, "b": 5.34, "c": 7.462, "beta": 122.83}, "sites": [["Tl", "4i", 0.0825, 0, 0.3056], ["Tl", "4i", 0.3652, 0, 0.2401], ["C", "4i", 0.3386, 0, 0.8064], ["O", "4i", 0.3333, 0, 0.6302], ["O", "8j", 0.1582, 0.2906, 0.103]], "relaxed_in": "r²SCAN+rVV10", "starting_structure": "a calculated one from the Materials Project"}, "ground_state": {"method": "r²SCAN+rVV10", "program": "dft", "energy_above_hull_meV_per_atom": 0, "magnetic_order": "none"}, "notes_on_the_results": {"notes": ["By Löwdin's projections, O1's p orbital along the axis of Vzz holds 1.79 electrons, and the two across it 1.52 each on average; O2's p orbital along the axis of Vzz holds 1.42 electrons, and the two across it 1.70 each on average. These counts move charge from anions to cations, so they compare only between sites with like neighbours, and to about 0.03 electron. In our tests such counts followed large changes of a gradient, but not always those of about 10%.", "Where the asymmetry is near 1, Vzz's sign and axis say little."]}, "run_times": {"this_property": ["r²SCAN+rVV10 single point with electric field gradients (12 atoms, 192 k-points): 8 s on 16 vCPUs (AMD EPYC).", "r²SCAN+rVV10 single point (12 atoms, 192 k-points): 9 s on 16 vCPUs (AMD EPYC).", "Together these used 4.5 vCPU-minutes."]}}